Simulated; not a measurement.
{"title": "Dissociative adsorption, on bare α-Al₂O₃(0001): InMe₃ dissociates at its bond to Me", "sort": "dissociative adsorption", "process": "Steps of this sort occur in chemical vapour and atomic layer deposition. These molecules and this surface are one of many combinations that were calculated for comparison, and need not be a working process.", "equation": "InMe₃ → InMe₂* + Me*", "notation": "A star marks what is bound to the surface. Me is methyl.", "surface": "bare α-Al₂O₃(0001)", "molecules": ["InMe₃, trimethylindium (TMIn)"], "series": [{"series": "on several surfaces: InMe₃ dissociates at its bond to Me", "what_changes": "the surface", "here": "bare α-Al₂O₃(0001)"}, {"series": "on bare α-Al₂O₃(0001): MMe₃ dissociates at its bond to Me", "what_changes": "the central atom M", "here": "In"}, {"series": "on bare α-Al₂O₃(0001): InMe₃ loses one Me after another, the first as it arrives from the gas", "what_changes": "the number of ligands already lost", "here": 0}], "method": {"slab": "The slab was cut from the bulk crystal, with 4 Al–O₃–Al layers, of which the lowest is held. Its back is bare and relaxed. The cell has r²SCAN+rVV10's own lattice constants. For this record DFT relaxed all but the 35 held atoms of the slab's 140 (Al₅₆O₈₄), in a periodic cell of 12.58 by 12.58 Å at 120° (1.37 nm²) that is 25 Å high. Any DFT that went into making the slab beforehand, as for its lattice constants, was done in our DFT code, another plane-wave PAW code.", "dft": "Plane-wave PAW DFT in VASP 6.6.1, with a cutoff of 500 eV, the Γ point alone, Gaussian smearing of 0.01 eV and a dipole correction. Each gas is one molecule in a box, at the same cutoff. The PAW datasets are VASP's Al, C_GW_new, H_GW, In_d and O_GW_new, whose projectors are applied in real space on slabs. Structures were converged on r²SCAN+rVV10's own forces, to 0.03 eV/Å unless a doubt says otherwise, by our optimiser, in which a learned potential only chooses the next point. Each energy is then a single point from a fresh start, with its total moment held at a whole number. Where a closed shell on a slab had orbitals that polarise easily, or a narrow gap, a start with opposed moments was tried too, and a triplet if that won, if the gap was narrow or, in r²SCAN+rVV10, if one atom had filled and empty levels close together. A molecule with a small gap was tried at other total moments. Other methods began from r²SCAN+rVV10's moments, and on a slab kept an open shell's total. The lowest state is given, and that search can miss a lower one. The values in HSE06-D3(BJ), rev-vdW-DF2 and RPBE are such single points on r²SCAN+rVV10's structures, and not those methods' own minima or saddles. RPBE has no dispersion term, so can put a state that dispersion binds, as it does a large adsorbed molecule, far too high. Short launches in RPBE start each run, seed its spins, and print the charges of r²SCAN+rVV10's orbitals, which they then hold still. Their energies and forces, of which VASP can warn, aren't used.", "search": "Paths were searched with the potential PET-MAD (PET-MAD-S 1.6, learned from r²SCAN without spin), with D3(BJ) added. From 6 choices of reacting atoms it relaxed 160 poses with the bonds half made, tried to climb from 32 of them to saddles, and drove the bonds from 20 other starts, and found 17 paths, repeats included. The choices were of these sorts: with the molecule's In brought to an O atom bonded to three Al, and its C to an Al atom bonded to three O, across the bond between those; with the molecule's In brought to an O atom bonded to three Al, and its C to an Al atom bonded to three O. A second learned potential made 116 further searches for saddles and relaxed 200 poses of the adsorbed gas. One of the lowest paths was then tried in DFT. A lower path, or another reaction altogether, may exist. Any barrier between the gas and the path's start wasn't searched for in DFT."}, "known_errors": ["This sort of step missed our check against measurements. Against 2 measured activation energies of water's and methanol's sticking on Si(001), with zero-point terms added, r²SCAN+rVV10 was off by 0.45 eV on average (123% of their mean size), and too low in each. On the same structures the error was 0.27 eV (74%) in HSE06-D3(BJ), 0.33 eV (92%) in rev-vdW-DF2, 0.15 eV (40%) in RPBE. An apparent activation energy of sticking is only a rough measure of the saddle's energy from the gas. No precursor was checked. These checks, and any counts of repeated searches, are from calculations in our DFT code, another code. On our DFT code's structures for 81 cases, VASP's barriers and energies differed from that code's by a mean 0.016 eV in r²SCAN+rVV10 (1.4% of their mean size), by 0.009 eV or less in HSE06-D3(BJ) and RPBE (under 1%), and by 0.031 eV in rev-vdW-DF2 (3%). In the 38 quickest of 64 cases that were repeated whole, r²SCAN+rVV10's values differed by a median 0.013 eV (1%). But three of those searches ended with another path or site, and had values up to fourfold, or 1.5 eV, apart.", "In 97 random steps of this kind, searched with one potential, a second search with twice the tries found a path more than 0.1 eV lower, or one with no barrier, in 16, where barriers averaged 0.9 eV. Three slower ones hadn't ended, and neither search can find a mechanism that wasn't among its routes.", "In our DFT code, a finer k-mesh moved barriers and reaction energies by under 0.01 eV on average (under 1%), and by 0.17 eV at most.", "Energies are electronic ones, extrapolated to no smearing, with no zero-point, thermal or entropy terms and no spin–orbit coupling. They hold for this slab and coverage, and the slab's size wasn't varied for this case."], "doubts": ["Some of these results are doubtful; see the notes after them."], "reacting_bonds": {"site_and_mechanism": "with the molecule's In brought to an O atom bonded to three Al, and its C to an Al atom bonded to three O", "bonds_to_form": ["In141–O125", "C142–Al139"], "bonds_to_break": ["In141–C142"]}, "outcome": "No barrier was found along this path. DFT followed it downhill to the reacted state. It starts 0.46 eV below the reactants apart, with the gas's nearest atom 3.0 Å from one of the surface's.", "values": [{"quantity": "barrier from the path's start to its end", "definition": "No saddle was found, in r²SCAN+rVV10. The other methods didn't test that.", "eV": {"r²SCAN+rVV10": 0.0}}, {"quantity": "reaction energy, with further reactions", "definition": "The energy of the path's end less that of the reactants apart. It's negative where the step releases energy. The product is the minimum in which this path ends, and may not be the lowest. It isn't that of the equation as written, since other bonds have changed too (in the path's end, O115–In141, O130–In141 and Al136–C150 formed, and In141–C150 parted).", "eV": {"r²SCAN+rVV10": -2.72, "HSE06-D3(BJ)": -2.74, "rev-vdW-DF2": -2.4, "RPBE": -1.3}, "agreement": "The slab's 3 methods with dispersion agree on the sign, and span 0.34 eV, or 13% of r²SCAN+rVV10's value. RPBE, without dispersion, has the same sign as r²SCAN+rVV10."}], "notes": ["HSE06-D3(BJ)'s exact exchange is on VASP's coarser grid (PRECFOCK = Fast). "], "states": {"about": "All of these are r²SCAN+rVV10's, unless a key names another method. An atom's number is its place in the cell, and a bonded neighbour is any atom within about 1.3 times the sum of the covalent radii, which at a saddle can be a mere contact. Energies count from the surface before the step, with any arriving gas far away. Stiff vibrations are the harmonic ones above 1300 cm⁻¹, of the atoms around the reacting bonds alone. A slab's gap and edges are those of the whole thin slab at its k-points, surface states and underside included, so they aren't the material's own. Where a molecule has no bound empty level, its LUMO is a state of its box. The dipole is the whole cell's, and is positive where its positive end is on top. Bader's charges are from VASP's smooth valence density, in basins that critic2 found, and in tests lay up to 0.23 e from those of our DFT code (about 6% of Si's, and 10% of H's). ", "in_order": [{"state": "the surface before the step", "is": "a minimum", "bonded_neighbours_Å": {"O125": "Al138 1.69, Al111 1.80, Al104 1.89", "Al139": "O118 1.69, O130 1.69, O126 1.69, Al76 3.17"}, "bader_charges_e": {"O125": -1.64, "Al139": 2.45}, "gap_eV": {"r²SCAN+rVV10": 5.36, "HSE06-D3(BJ)": 6.16}, "band_edges_from_the_vacuum_eV": {"r²SCAN+rVV10": {"highest_filled": -6.7, "lowest_empty": -1.34}, "HSE06-D3(BJ)": {"highest_filled": -7.44, "lowest_empty": -1.28}}, "dipole_e_Å": -0.02}, {"state": "the arriving gas", "is": "a molecule of InC₃H₉", "lengths_Å": {"In141–C142": 2.17}, "stiff_vibrations_per_cm": [1442, 1448, 3023, 3103, 3124], "bonded_neighbours_Å": {"In141": "C142 2.17, C146 2.17, C150 2.17", "C142": "H145 1.09, H144 1.09, H143 1.09, In141 2.17"}, "bader_charges_e": {"In141": 1.19, "C142": -0.32}, "homo_lumo_gap_eV": {"r²SCAN+rVV10": 4.72, "HSE06-D3(BJ)": 5.37}}, {"state": "the path's start", "is": "no minimum, but the point from which DFT's free relaxation began, as the potential's search placed it", "energy_eV": -0.46, "lengths_Å": {"In141–O125": 3.94, "C142–Al139": 3.73, "In141–C142": 2.18}}, {"state": "the path's end", "is": "a minimum", "energy_eV": -2.72, "lengths_Å": {"In141–O125": 2.24, "C142–Al139": 1.99, "In141–C142": 2.98}, "stiff_vibrations_per_cm": [1436, 1446, 2981, 3041, 3077], "bonded_neighbours_Å": {"O125": "Al138 1.77, Al111 1.86, Al104 1.95, In141 2.24", "Al139": "O126 1.74, O118 1.75, O130 1.82, C142 1.99", "In141": "C146 2.12, O115 2.21, O125 2.24, O130 2.26", "C142": "H145 1.10, H143 1.10, H144 1.10, Al139 1.99"}, "bader_charges_e": {"O125": -1.6, "Al139": 2.44, "In141": 1.6, "C142": -0.68, "sum over the atoms from the gas": -0.1}, "gap_eV": {"r²SCAN+rVV10": 4.62, "HSE06-D3(BJ)": 5.53}, "dipole_e_Å": -0.09, "other_bonds_since_the_reactants": "O82–Al138, O89–Al138, O97–Al138, O115–In141, O130–In141 and Al136–C150 formed, and In141–C150 parted"}]}, "structures": {"about": "Positions in Å of the reacting groups and the atoms that hold them, with the vacuum along +z. The slab is periodic in its plane, so two bonded atoms may be printed a cell apart. The minima and saddles are r²SCAN+rVV10's.", "the path's start": "Al104 10.78 2.08 11.48; Al111 8.09 1.56 11.76; O115 6.97 0.45 12.63; O118 10.56 3.56 12.63; O125 9.60 1.14 12.65; O126 8.71 5.82 12.62; O130 7.69 3.08 12.63; Al136 5.39 1.04 12.80; Al138 9.88 -0.52 12.75; Al139 8.99 4.16 12.79; In141 9.05 2.03 16.44; C142 9.35 4.19 16.50; H143 9.16 4.48 17.55; H144 8.64 4.76 15.90; H145 10.37 4.48 16.26; C146 10.73 0.73 16.87; H147 11.46 1.26 17.49; H148 11.24 0.42 15.95; H149 10.41 -0.17 17.40; C150 7.03 1.23 16.37; H151 6.81 0.76 17.34; H152 6.30 2.02 16.19; H153 6.95 0.46 15.60", "the path's end": "Al104 10.76 2.13 11.51; Al111 8.07 1.60 11.60; O115 6.96 0.53 12.63; O118 10.50 3.57 12.59; O125 9.54 1.10 12.62; O126 8.73 5.75 12.59; O130 7.76 3.01 12.73; Al136 5.34 1.07 13.23; Al138 9.93 -0.54 12.11; Al139 9.02 4.19 13.30; In141 8.09 1.42 14.31; C142 9.01 4.08 15.28; H143 8.04 3.96 15.79; H144 9.35 5.09 15.56; H145 9.73 3.40 15.76; C146 8.80 0.67 16.16; H147 8.42 1.29 16.97; H148 9.89 0.71 16.13; H149 8.46 -0.35 16.26; C150 5.50 1.26 15.21; H151 5.75 0.39 15.82; H152 5.94 2.15 15.69; H153 4.41 1.43 15.36"}, "notes_on_the_results": {"doubts": ["By the path's end, O115–In141, O130–In141 and Al136–C150 formed, and In141–C150 parted too. The equation doesn't show that, and the energies include it."]}, "run_times": ["search for the step's paths with the learned potential PET-MAD and D3(BJ) (153 atoms): 5,754 s on 16 vCPUs (AMD EPYC).", "first guesses at the step's saddles with the learned potential PET-MAD and D3(BJ) (153 atoms): 774 s on 16 vCPUs (AMD EPYC).", "searches for saddles and their ends with a learned potential, and not DFT, 2 runs (153 atoms): 66 to 82 s each on one shared H100.", "relaxations with a learned potential, and not DFT, 2 runs (153 atoms): 54 to 58 s each on one shared H100.", "checks of the proposed structures with the learned potential PET-MAD and D3(BJ), 2 runs (153 atoms): 28 to 217 s each on 8 vCPUs (AMD EPYC).", "r²SCAN+rVV10 relaxation in VASP, with the learned potential PET-MAD choosing the steps, 5 runs (140 to 153 atoms): 390 to 818 s each on 32 vCPUs (AMD EPYC).", "r²SCAN+rVV10 single point in VASP, after a rough start in RPBE, 7 runs (140 to 153 atoms): 262 to 373 s each on 32 vCPUs (AMD EPYC, Intel Xeon).", "r²SCAN+rVV10 relaxation of a molecule in VASP, with the learned potential PET-MAD choosing the steps (13 atoms): 1,842 s on 8 vCPUs (AMD EPYC).", "r²SCAN+rVV10 single point of a molecule in VASP, after a rough start in RPBE (13 atoms): 201 s on 8 vCPUs (AMD EPYC).", "r²SCAN+rVV10 search for saddles and their ends in VASP, with the learned potential PET-MAD choosing the steps (153 atoms): 2,301 s on 32 vCPUs (AMD EPYC).", "search for the lowest product with the learned potential PET-MAD and D3(BJ) (153 atoms): 783 s on 16 vCPUs (AMD EPYC).", "rev-vdW-DF2 single point of a molecule in VASP, after a rough start in RPBE (13 atoms): 94 s on 8 vCPUs (Intel Xeon).", "RPBE single point of a molecule in VASP, after a rough start in RPBE (13 atoms): 39 s on 8 vCPUs (AMD EPYC).", "HSE06-D3(BJ) single point of a molecule in VASP, after a rough start in RPBE (13 atoms): 58 s on 8 vCPUs (Intel Xeon).", "rev-vdW-DF2 single point in VASP, after a rough start in RPBE, 2 runs (140 to 153 atoms): 294 to 396 s each on 16 vCPUs (AMD EPYC).", "RPBE single point in VASP, after a rough start in RPBE, 2 runs (140 to 153 atoms): 214 to 269 s each on 16 vCPUs (AMD EPYC, Intel Xeon).", "HSE06-D3(BJ) single point in VASP, after a rough start in RPBE, 2 runs (140 to 153 atoms): 817 to 949 s each on 32 vCPUs (AMD EPYC, Intel Xeon).", "r²SCAN+rVV10 force constants by finite differences in VASP, 2 runs (140 to 153 atoms): 6,629 to 13,793 s each on 32 vCPUs (AMD EPYC).", "r²SCAN+rVV10 force constants by finite differences in VASP (13 atoms): 2,768 s on 8 vCPUs (AMD EPYC)."]}